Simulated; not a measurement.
{"formula": "C16H12N4S2", "space_group": "P-1", "property": "band gap", "method": {"name": "HSE06, without phonons or spin–orbit coupling, but for the values that name the coupling", "program": "dft", "known_error": ""}, "notes": ["Coordinates of k are in the reciprocal axes of the conventional cell."], "values": {"band_gap_eV": 2.7, "gap_type": "direct", "valence_top_at": "zone-boundary point k = (0.5, 0.5, 0)", "conduction_bottom_at": "zone-boundary point k = (0.5, 0.5, 0)", "least_direct_gap_eV": 2.7, "band_gap_with_spin_orbit_eV": 2.7}, "structure": {"cell": {"a": 7.124, "b": 8.649, "c": 11.787, "alpha": 84.25, "beta": 79.31, "gamma": 82.04}, "sites": [["C", "2i", 0.0053, 0.3191, 0.424], ["C", "2i", 0.0326, 0.4723, 0.4446], ["C", "2i", 0.0836, 0.4535, 0.9627], ["C", "2i", 0.076, 0.2708, 0.3126], ["C", "2i", 0.0897, 0.7769, 0.4833], ["C", "2i", 0.1276, 0.5689, 0.3542], ["C", "2i", 0.1538, 0.7234, 0.3764], ["C", "2i", 0.1944, 0.505, 0.2475], ["C", "2i", 0.3093, 0.9849, 0.7534], ["C", "2i", 0.3269, 0.2387, 0.6745], ["C", "2i", 0.4019, 0.9214, 0.6499], ["C", "2i", 0.413, 0.1911, 0.565], ["C", "2i", 0.4136, 0.0426, 0.0379], ["C", "2i", 0.4464, 0.7572, 0.6371], ["C", "2i", 0.454, 0.028, 0.5537], ["C", "2i", 0.4636, 0.2964, 0.4662], ["H", "2i", 0.0773, 0.7223, 0.0174], ["H", "2i", 0.0596, 0.1546, 0.2908], ["H", "2i", 0.1131, 0.8931, 0.5002], ["H", "2i", 0.1487, 0.241, 0.8904], ["H", "2i", 0.2262, 0.7965, 0.3062], ["H", "2i", 0.261, 0.9088, 0.8292], ["H", "2i", 0.2719, 0.5729, 0.1757], ["H", "2i", 0.2978, 0.3624, 0.6901], ["H", "2i", 0.324, 0.2548, 0.1058], ["H", "2i", 0.4063, 0.6763, 0.7113], ["H", "2i", 0.4275, 0.4209, 0.475], ["H", "2i", 0.4483, 0.7668, 0.9872], ["N", "2i", 0.0526, 0.3127, 0.9455], ["N", "2i", 0.1688, 0.3607, 0.2278], ["N", "2i", 0.2767, 0.1385, 0.7652], ["N", "2i", 0.4297, 0.188, 0.053], ["S", "2i", 0.2191, 0.9541, 0.0954], ["S", "2i", 0.2893, 0.5293, 0.9098]], "relaxed_in": "r²SCAN+rVV10", "starting_structure": "a measured one from the Crystallography Open Database"}, "ground_state": {"method": "r²SCAN+rVV10", "program": "dft", "energy_above_hull_meV_per_atom": 179, "band_gap_eV": 1.87, "magnetic_order": "none"}, "notes_on_the_results": {"notes": ["The valence bands are as high at the zone-boundary point k = (0, 0.5, 0), to within 0.01 eV.", "Spin–orbit coupling doesn't change the gap in r²SCAN on this structure, and so is taken not to change HSE06's."]}, "run_times": {"this_property": ["HSE06 single point with band energies (68 atoms, 18 k-points, bands at 7 k-points): 69 s on 32 vCPUs (Intel Xeon).", "r²SCAN single point, 2 runs (68 atoms): 17 s (18 k-points) and 39 s (72 k-points) on 16 vCPUs (Intel Xeon).", "r²SCAN single point with band energies, 3 runs (68 atoms, 18 k-points): from 12 s (bands at 30 k-points) to 48 s (bands at 87 k-points) on 16 vCPUs, summing to 94 s.", "r²SCAN+SOC single point with band energies (68 atoms, 18 k-points, with a search for the band edges over many further k-points): 21 s on 16 vCPUs (AMD EPYC).", "Together these used 82 vCPU-minutes.", "Of these, the runs added for a study of the band edges with spin–orbit coupling (methods run: r²SCAN, r²SCAN+SOC) used 46 vCPU-minutes.", "A calculation may also rest on runs that weren't added for it."]}}